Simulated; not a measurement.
{"formula": "ScNbO4", "space_group": "C2/c", "property": "refractive index and optical absorption", "method": {"name": "r²SCAN by independent particles, moved to HSE06's gap, without excitons, local fields, phonons or spin–orbit coupling", "program": "dft", "known_error": "In our tests on 54 crystals with direct gaps over 1.2 eV, it missed the refractive index measured below the gap by 3% on average, while Abbe numbers were about a quarter too high, and absorption near the edge was often only half the measured."}, "notes": ["The onsets share the error of HSE06's gap. In our tests on 35 oxides of early transition metals to which it gave over 4 eV, HSE06's gap was always wider than the measured one, mostly an edge of absorption, by 1.0 eV on average.", "Coordinates of k are in the reciprocal axes of the conventional cell.", "The remaining notes are on the crystal's structure and ground state.", "In a wide-gap oxide of Ti, V, Nb, Ta, Mo or W, the gap in r²SCAN is typically 0 to 15% below the measured edge of absorption, by our tests."], "structure": {"cell": {"a": 6.861, "b": 10.555, "c": 4.954, "beta": 132.81}, "sites": [["Sc", "4e", 0, 0.1283, 0.25], ["Nb", "4e", 0, 0.6125, 0.25], ["O", "8f", 0.1824, 0.2865, 0.6753], ["O", "8f", 0.2463, 0.0332, 0.7766]], "relaxed_in": "r²SCAN", "starting_structure": "a calculated one from the Open Quantum Materials Database"}, "values": {"refractive_index_at_long_wavelengths": 2.21, "electronic_permittivity": 4.88, "refractive_index_at_589_nm": 2.26, "refractive_index_at_589_nm_by_polarisation": {"along b": 2.18, "at 55° from a": 2.27, "at 12° from c": 2.34}, "birefringence_at_long_wavelengths": 0.153, "birefringence_at_589_nm": 0.167, "abbe_number": 32, "onset_of_direct_absorption_at_1_per_μm_eV": 5.17, "onset_above_band_gap_eV": 0.25, "onset_of_direct_absorption_at_10_per_μm_eV": 5.38, "direct_absorption_at_589_nm_per_μm": 0, "efficiency_of_an_ideal_solar_cell_0.5_μm_thick_by_direct_absorption_percent": 0.0}, "ground_state": {"method": "r²SCAN", "program": "dft", "energy_above_hull_meV_per_atom": 29, "magnetic_order": "none"}, "notes_on_the_results": {"notes": ["Every transition is moved up by 1.12 eV, which makes the least direct gap 5.06 eV, as in HSE06. The band gap in HSE06 is 4.92 eV, and without phonons nothing is absorbed between the two.", "The transition across r²SCAN's least direct gap, at the zone-boundary point k = (0, 1, 0), is forbidden or nearly so: its Kane energy 2|p|²/m is under 0.01 eV. The first transition at that point whose mean Kane energy is 1 eV or more lies 0.12 eV higher.", "Some polarisation reaches 1 per μm at 5.14 eV, and at 5.26 eV all of them do, a spread of 0.13 eV. The first polarisation lies at 57° from a and the last at 13° from a, 45° apart.", "Up to 12 eV, the mean ε₂, smoothed, has peaks of 6.5 at 6.3 eV, 7.8 at 7.9 eV and 7.4 at 9.7 eV.", "The remaining notes are on the crystal's structure and ground state.", "The crystal lies 29 meV per atom above another structure of this formula, one from the Materials Project in space group P2/c."]}, "run_times": {"this_property": ["HSE06 single point with band energies (12 atoms, 45 k-points, bands at 8 k-points): 21 s on 16 vCPUs (AMD EPYC).", "r²SCAN single point with independent-particle optics, 2 runs (12 atoms, 128 k-points): 14 s (1 k-point for the optics, 40 empty bands) and 6.2 min (52 empty bands) on 4 vCPUs (AMD EPYC).", "Together these used 31 vCPU-minutes."]}}